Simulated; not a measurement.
{"formula": "Hg3Cd3P2Cl6", "space_group": "P-3m1", "property": "orbital make-up of the electronic states", "method": {"name": "r²SCAN+rVV10, with Löwdin's projections of the states", "program": "our DFT code", "known_error": "In our tests on 61 crystals, our DFT code and VASP agreed within 0.05 eV on a centre and 1 point on a share nine times in ten, but another choice of orbitals often changes a share by 10 to 60% of itself, and typically moves a centre by 0.1 eV, or by 0.3 for an early metal's d and 0.7 for a metal's p."}, "notes": ["Our DFT code projects the states on free atoms' orbitals, made orthogonal by Löwdin's method, and our own script averages over energy, so counts and shares are approximate.", "A shell's centre is the mean energy of the middle 80% of its filled states, over all its element's atoms, and its marks are the means around their 10% and 90% points. Its count includes its share of the bonds, so a formally empty shell has one too.", "In our tests against measurement (in arXiv:1505.05245 and arXiv:2007.11150), r²SCAN put the d states of Zn and Cd 1.6 to 3.2 eV too high.", "Energies are from the valence-band top, and states are counted down to −17 eV. A shell may have gaps between its marks, so its centre is a mean and needn't be a level. Weight in a distant band can pull a mark far out, and the centre too.", "The shares of the highest filled and the lowest empty state are means over any states that are degenerate with them. Those within 0.3 eV can differ, since a flatter band nearby can outweigh that state.", "These states are calculated without spin–orbit coupling, which would split Hg 5d.", "The remaining notes are on the crystal's structure and ground state.", "The gap in r²SCAN+rVV10 is typically 20 to 30% too narrow, by our tests."], "caution": "Some of these results are doubtful; see the notes after them.", "structure": {"cell": {"a": 7.518, "c": 7.438}, "sites": [["Hg", "3e", 0.5, 0, 0], ["Cd", "1b", 0, 0, 0.5], ["Cd", "2d", "1/3", "2/3", 0.4793], ["P", "2d", "1/3", "2/3", 0.1423], ["Cl", "6i", 0.1721, 0.8279, 0.682]], "relaxed_in": "r²SCAN+rVV10", "starting_structure": "a calculated one, made by putting other elements into a structure from the Materials Project or the Crystallography Open Database and relaxing it with the learned potential PET-OMat"}, "values": {"filled_shells": {"Hg 5d": {"electrons_per_atom": 9.9, "centre_eV": -5.37, "lower_mark_eV": -6.3, "upper_mark_eV": -4.6}, "Cd 4d": {"electrons_per_atom": 10.0, "centre_eV": -7.2, "lower_mark_eV": -7.4, "upper_mark_eV": -6.7}, "P 3p": {"electrons_per_atom": 4.3, "centre_eV": -1.43, "lower_mark_eV": null, "upper_mark_eV": -0.1}, "Cl 3p": {"electrons_per_atom": 5.7, "centre_eV": -2.02, "lower_mark_eV": -4.0, "upper_mark_eV": -0.7}}, "shares_within_0.3_eV_of_the_valence_band_top_percent": {"P 3p": 65, "Cl 3p": 23, "Hg 5d": 4, "Cd 4d": 1, "the rest": 7}, "shares_within_0.3_eV_of_the_conduction_band_bottom_percent": {"Cl 3p": 8, "Hg 5d": 4, "P 3p": 3, "the rest": 85}, "shares_of_the_highest_filled_state_percent": {"P 3p": 81, "Cl 3p": 10, "Hg 5d": 5, "Cd 4d": 1, "the rest": 3}, "shares_of_the_lowest_empty_state_percent": {"Cl 3p": 7, "Hg 5d": 4, "P 3p": 1, "the rest": 88}}, "ground_state": {"method": "r²SCAN+rVV10", "program": "our DFT code", "energy_above_hull_meV_per_atom": 20, "magnetic_order": "none"}, "notes_on_the_results": {"notes": ["Part of P 3p lies far down, among the s bands, which pull its lower mark down to −5.7 eV, so that isn't given as a value.", "The rest of the states lies in shells that aren't named, such as most elements' outer s, or in no orbital, as between the atoms. At the conduction-band bottom it is so large that the named shells are a poor description. Most metals' empty p shells aren't projected on, so their neighbours' counts and shares take in part of that weight."]}, "run_times": {"this_property": ["Our DFT code, r²SCAN+rVV10 single point with density of states (14 atoms, 4×4×4 k-mesh, 648-point k-mesh for the density of states): 22 s on 16 vCPUs (Intel Xeon)."]}}